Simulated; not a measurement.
{"formula": "HfP2S6", "space_group": "Fdd2", "property": "spin–orbit splittings at the band edges", "method": {"name": "r²SCAN with spin–orbit coupling", "program": "dft", "known_error": "In our tests on 11 semiconductors with no atom heavier than tellurium, r²SCAN's split-off energies were typically 5% under the measured ones (in Carrier and Wei, arXiv:cond-mat/0403409), while its gaps are usually too narrow, and its spin splittings have had only one test against measurement (Sakano et al., arXiv:1205.3005)."}, "notes": ["The bands, and so the gap, were made self-consistent with spin–orbit coupling, with no atom moved.", "Coordinates of k are in the reciprocal axes of the conventional cell.", "The remaining notes are on the crystal's structure and ground state.", "The gap in r²SCAN+rVV10 is typically 20 to 30% too narrow, by our tests."], "structure": {"cell": {"a": 7.681, "b": 11.346, "c": 21.566}, "sites": [["Hf", "8a", 0, 0, 0], ["P", "16b", 0.1122, 0.0615, 0.1615], ["S", "16b", 0.0136, 0.2228, 0.9858], ["S", "16b", 0.0092, 0.2255, 0.1694], ["S", "16b", 0.0121, 0.2725, 0.3311]], "relaxed_in": "r²SCAN+rVV10", "starting_structure": "a calculated one from the Materials Project"}, "values": {"r²SCAN_gap_without_the_coupling_eV": 2.6, "r²SCAN_gap_with_the_coupling_eV": 2.59, "valence_top_at": "near k = (0.46, 0.29, 0)", "conduction_bottom_at": "near k = (0, 0.08, 0)", "valence_spin_splitting_meV": 6, "conduction_spin_splitting_meV": 4, "conduction_spin_splitting_coefficient_α_eV_Å": "under 0.05"}, "ground_state": {"method": "r²SCAN+rVV10", "program": "dft", "energy_above_hull_meV_per_atom": 0, "magnetic_order": "none"}, "notes_on_the_results": {"notes": ["Without the coupling, neither edge is a threefold level that lies clear of the other bands, so no split-off energy is given.", "Spins at the valence edge: the band's two branches lie 6.1 meV apart. The edge lies 0.189 Å⁻¹ from the zone-boundary point k = (0.5, 0.5, 0.5), where time reversal makes them meet, and 40 meV higher than the band there. That is more than the splitting, so the edge has been moved by something else, and no Rashba coefficient describes it.", "Spins at the conduction edge: the band's two branches lie 3.9 meV apart. The edge lies 0.046 Å⁻¹ from Γ, where time reversal makes them meet, and under 1 meV lower than the band there. Near Γ they have no splitting that is linear in k, or one with a coefficient under 0.05 eV Å."]}, "run_times": {"this_property": ["r²SCAN single point, 2 runs (18 atoms): 7 s (24 k-points) and 20 s (96 k-points) on 4 vCPUs (AMD EPYC).", "r²SCAN single point with band energies, 2 runs (18 atoms, 24 k-points): 19 s (bands at 54 k-points) and 24 s (bands at 31 k-points) on 16 vCPUs (AMD EPYC).", "r²SCAN single point with band energies (18 atoms, 24 k-points, bands at 10 k-points): 14 s on 4 vCPUs (AMD EPYC).", "r²SCAN+SOC single point with band energies (18 atoms, 24 k-points, with a search for the band edges): 13 min on 16 vCPUs (AMD EPYC).", "Together these used 3.8 vCPU-hours."]}}